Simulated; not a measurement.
{"formula": "MgMoF5", "space_group": "C2/c", "property": "dielectric response", "method": {"name": "r²SCAN+U (U = 2.7 eV on Mo) finite displacements for the vibrations and the Born charges, by forces and Berry phases, and HSE06 perturbation theory for the electronic permittivity, at 0 K, in its magnetic order", "program": "dft", "known_error": "In our tests of this method on magnetic insulators in which HSE06 gave a value, most of them with a U, the electronic permittivity was typically 5% from the measured one (12 crystals, whose mean errors reached 10%), and the static one typically 7% (15, many measured at room temperature, whose mean errors reached 21%), but no tested crystal had a moment on a 4d or 5d metal."}, "notes": ["Perturbation theory here doesn't take r²SCAN with spin, so the electronic permittivity is HSE06's, on the same structure.", "The indices and the reflectance, at normal incidence, hold well below the gap and above the vibrations, and the polarisability is by Clausius and Mossotti's relation. A single permittivity is a mean over directions, and the single index and the reflectance follow from the mean electronic permittivity. The principal indices are listed lowest first, and the birefringence is their spread.", "Tensors have x along a and y in the plane of a and b, and a Born tensor is that of the atom at its site's listed position, with a row for each direction of the field. An element's sites are numbered in the structure's order.", "The listed frequencies are harmonic, at Γ and transverse, with each degenerate set given once, and a negative one is imaginary. Stability away from Γ wasn't calculated.", "The remaining notes are on the crystal's structure and ground state.", "The gap in r²SCAN+U may be too narrow, but a U on Mo or W can also open a gap in a crystal that is really a metal.", "r²SCAN+U can choose the wrong magnetic order, or give one to a crystal that really has none."], "caution": "Some of these results are doubtful; see the notes after them.", "structure": {"cell": {"a": 8.637, "b": 6.405, "c": 7.533, "beta": 115.15}, "sites": [["Mg", "4e", 0, 0.4783, 0.25], ["Mo", "4a", 0, 0, 0], ["F", "4e", 0, 0.1427, 0.25], ["F", "8f", 0.0198, 0.3112, 0.9488], ["F", "8f", 0.243, 0.4543, 0.3557]], "relaxed_in": "r²SCAN+U (U = 2.7 eV on Mo)", "starting_structure": "a calculated one from the Alexandria database"}, "values": {"static_permittivity": null, "electronic_permittivity": 2.22, "ionic_permittivity": null, "refractive_index": 1.49, "principal_refractive_indices": [1.479, 1.492, 1.502], "birefringence": 0.022, "reflectance_below_the_gap": 0.039, "electronic_polarisability_Å3_per_formula_unit": 6.52, "static_permittivity_tensor": null, "electronic_permittivity_tensor": [[2.19, 0, -0.02], [0, 2.23, 0], [-0.02, 0, 2.25]], "born_charges_e": [{"site": "Mg", "mean": 2.28, "tensor": [[2.31, 0, 0.06], [0, 2.43, 0], [0.13, 0, 2.12]]}, {"site": "Mo", "mean": 3.19, "tensor": [[3.13, -0.28, 0.15], [-0.14, 3.29, 0.09], [0.13, 0.29, 3.15]]}, {"site": "F1", "mean": -1.12, "tensor": [[-0.73, 0, 0.61], [0, -0.88, 0], [0.6, 0, -1.74]]}, {"site": "F2", "mean": -1.1, "tensor": [[-0.68, -0.21, 0.13], [-0.14, -1.75, 0.22], [0.12, 0.25, -0.87]]}, {"site": "F3", "mean": -1.08, "tensor": [[-1.68, -0.12, -0.54], [-0.1, -0.66, -0.06], [-0.56, -0.05, -0.9]]}], "infrared_active_frequencies_cm-1": [-33, 120, 139, 160, 169, 172, 192, 214, 217, 242, 257, 270, 278, 323, 408, 421, 472, 488, 499, 570, 573], "permittivity_that_each_adds": null, "other_optical_frequencies_cm-1": [23, 47, 96, 106, 136, 191, 192, 230, 242, 281, 332, 350, 361, 505, 518, 549, 602, 639], "highest_polar_longitudinal_frequency_cm-1": 709}, "ground_state": {"method": "r²SCAN+U", "program": "dft", "energy_above_hull_meV_per_atom": 69, "magnetic_order": "antiferromagnetic"}, "notes_on_the_results": {"notes": ["The static permittivity is too unsure to count as a result. A vibration at Γ is imaginary, at 33i cm⁻¹, so in r²SCAN+U the crystal would distort, unless zero-point motion or heat holds it. The ions' response holds only at a minimum. Moving the atoms along the vibration at 33i cm⁻¹ would lower the space group to Cc. From the electrons and the real vibrations alone, the static permittivity would be 6.20 along b, and from 4.08 to 5.49 in the plane of a and c, with a mean of 5.25. That leaves out a polar vibration that came out imaginary or at zero, so a real crystal's value may be far higher for a field along that vibration's dipole.", "The lowest optical vibration's kinetic energy is 55% F, 31% Mo and 13% Mg, and the highest one's 80% F and 20% Mg.", "By site, the lowest vibration's kinetic energy is 51% F2, 31% Mo and 13% Mg.", "The structure's symmetry forbids piezoelectricity.", "For comparison, the crystal was relaxed again and calculated wholly in PBEsol, with a U of 4.38 eV on Mo. Its volume there is 0.4% larger. Its gap on the k-mesh is then 4.17 eV. That gives a mean electronic permittivity of 2.33 and no firm static one, with the lowest vibration at 9 cm⁻¹. That relaxation, and any run in PBEsol with phonons or Berry phases, count in this record's times, but not in its values.", "The remaining notes are on the crystal's structure and ground state.", "In rougher runs, whose k-points may differ, another magnetic order lies only 2.4 meV per Mo above the one that is given, and has a gap in r²SCAN+U that is about 0.3 eV narrower."]}, "run_times": {"this_property": ["r²SCAN+U finite-difference Γ-point phonons with their ground state (14 atoms, 63 k-points, spin-polarised): 5.2 min on 16 vCPUs (AMD EPYC).", "r²SCAN+U single point with Berry-phase polarisation, 22 runs (14 atoms, 75 k-points, spin-polarised): 7 to 41 s each on 16 vCPUs, summing to 5.2 min.", "HSE06 single point (14 atoms, 16 k-points, spin-polarised): 20 s on 16 vCPUs (Intel Xeon).", "HSE06 DFPT permittivity and Born charges with their ground state (14 atoms, 16 k-points, further k-points of its own for the field's response, spin-polarised): 7.7 min on 16 vCPUs (AMD EPYC).", "PBEsol+U single point (14 atoms, 63 k-points, spin-polarised): 10 s on 4 vCPUs (AMD EPYC).", "PBEsol+U single point (14 atoms, 245 k-points, spin-polarised): 13 s on 16 vCPUs (AMD EPYC).", "PBEsol+U relaxation (14 atoms, 63 k-points, spin-polarised, 5 steps): 8 s on 16 vCPUs (AMD EPYC).", "PBEsol+U single point with band energies, 2 runs (14 atoms, 245 k-points, spin-polarised): 18 s (bands at 77 k-points) and 20 s (bands at 214 k-points) on 16 vCPUs (AMD EPYC).", "PBEsol+U DFPT Γ-point phonons, permittivity and Born charges with their ground state (14 atoms, 63 k-points, further k-points of its own for the field's response, spin-polarised): 83 s on 16 vCPUs (Intel Xeon).", "Together these used 5.5 vCPU-hours."]}}